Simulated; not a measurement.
{"formula": "KBiP2Se6", "space_group": "P2_1", "property": "second-order optical susceptibility", "method": {"name": "r²SCAN perturbation theory to third order, for the electrons at low frequency with the ions held, on the structure from r²SCAN+rVV10", "program": "The DFT code, with our own scripts for the figures over directions", "known_error": "In our tests on 17 crystals with gaps over 1.5 eV in r²SCAN, a main entry was typically 15% from the one measured with infrared light and at worst 3 times it, in NaNO₂, and small entries were far rougher."}, "notes": ["The response has local fields but no excitons, and keeps r²SCAN's own gap, which is about 2.1 eV on its k-mesh, though a mesh can miss the band edges.", "d is half of χ⁽²⁾, in Voigt's notation with x along a, y along b and z normal to both. Symmetry, and Kleinman's at low frequency, gives the entries that aren't listed, and all change sign in the inverted crystal.", "A powder's d is Kurtz and Perry's root mean square over orientations, which ignores phase matching. The largest d is a size, without its sign.", "If spin–orbit coupling, which this response leaves out, makes the real gap narrower than r²SCAN's is without it, the electrons' response is probably larger.", "Where a cation has a lone pair, as Pb, Bi and Sn can, r²SCAN can greatly overstate the polar distortion, as it did in PbTiO₃ and Sn₂P₂S₆.", "The tests that give the known error had no compound of Bi.", "The remaining notes are on the crystal's structure and ground state.", "Without spin–orbit coupling, the gap in r²SCAN+rVV10 of a compound of Pb, Bi or Po can be far wider than the real one, as it is in PbTe and Bi₂Te₃.", "With spin–orbit coupling a gap in r²SCAN+rVV10 is usually too narrow, so it needn't be nearer the real one than the gap without."], "structure": {"cell": {"a": 6.931, "b": 7.632, "c": 10.211, "beta": 91.35}, "sites": [["K", "2a", 0.1958, 0, 0.4968], ["Bi", "2a", 0.2898, 0.763, 0.9788], ["P", "2a", 0.1898, 0.2887, 0.8215], ["P", "2a", 0.3017, 0.5095, 0.6975], ["Se", "2a", 0.0777, 0.6939, 0.2652], ["Se", "2a", 0.0853, 0.7149, 0.7261], ["Se", "2a", 0.1463, 0.41, 0.0177], ["Se", "2a", 0.3353, 0.4206, 0.5021], ["Se", "2a", 0.4268, 0.0945, 0.8228], ["Se", "2a", 0.4373, 0.1003, 0.1904]], "relaxed_in": "r²SCAN+rVV10", "starting_structure": "a measured one from the Crystallography Open Database"}, "values": {"powder_d_pm_per_V": 31.4, "largest_d_with_pump_and_harmonic_polarised_alike_pm_per_V": 70.9, "light_polarised_for_that_d": "along b", "d_pm_per_V": {"d22": 70.9, "d16": 7.52, "d14": -5.49, "d23": -4.33}, "refractive_indices_for_light_polarised": {"at θ = 10° from z and φ = 180° from x": 2.597, "at θ = 80° from z and φ = 0° from x": 2.719, "along b": 2.849}, "miller_ratio_pm_per_V": 0.119}, "ground_state": {"method": "r²SCAN+rVV10", "program": "dft", "energy_above_hull_meV_per_atom": 0, "magnetic_order": "none"}, "notes_on_the_results": {"notes": ["Miller's ratio is the powder's d over the cube of the mean linear susceptibility. The run bounds its own numerical error at 0.03 pm/V in an entry of d."]}, "run_times": {"this_property": ["r²SCAN DFPT Raman tensors and χ⁽²⁾ with their ground state (20 atoms, 36 k-points, 60-point k-mesh for the density and further k-points of its own for the field's response): 27 min on 16 vCPUs (Intel Xeon)."]}}